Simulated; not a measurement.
{"formula": "RbLiUCl6", "space_group": "P-31c", "property": "electric field gradients and quadrupole couplings", "method": {"name": "r²SCAN+U (U = 1 eV on uranium)", "program": "dft", "known_error": "In our tests on 74 crystals, none a known magnet or with a U, 83 quadrupole couplings lay typically 10% from the measured ones, but small ones can be far off, and in four salts with nearly degenerate d orbitals Fe's Mössbauer splittings were mostly 1.6 to 3 times too large."}, "notes": ["The gradients are for atoms at rest. Vzz is the tensor's principal value of largest size. A coupling is the size of eQVzz/h, for the isotope's tabulated quadrupole moment Q (Stone, IAEA, INDC(NDS)-0833, 2021).", "Spin–orbit coupling is left out, which can move the gradients at and beside U. In our tests it moved some heavy elements' by next to nothing, and Bi's in Bi₂Se₃ by over half.", "The gradients are those of the magnetic state, whose order, uneven filling of the orbitals or slight distortion can give a site a gradient or an asymmetry that the structure's symmetry forbids. Where it makes a site's atoms differ, the largest is given. An NQR line leaves out the hyperfine field of that order, which would split it.", "The remaining notes are on the crystal's structure and ground state.", "The ground state's moments on uranium are the spins alone, without the orbital moments that spin–orbit coupling brings. The real moments on uranium, and their order, may be quite different, or they may vanish.", "In our tests on UO₂, CeO₂ and CeF₃, the gap in r²SCAN+U was about 1 to 3 eV too narrow (against the measured gaps in Chen and Kaltsoyannis, J. Phys. Chem. C 126, 11426, 2022; Lukens et al., Chemical Science, 2023; and Itoh et al., Journal of Luminescence, 2009).", "With spin–orbit coupling a gap in r²SCAN+U is usually too narrow, so it needn't be nearer the real one than the gap without.", "r²SCAN+U can choose the wrong magnetic order, or give one to a crystal that really has none."], "caution": "The crystal's structure or ground state is in some doubt; see the notes after the results.", "values": {"sites": {"Rb": {"Vzz_1e21_V_per_m2": -2.04, "asymmetry": 0.0, "isotope": "87Rb", "quadrupole_coupling_size_MHz": 6.59, "highest_NQR_line_MHz": 3.29}, "Li": {"Vzz_1e21_V_per_m2": -0.014, "asymmetry": 0.0, "isotope": "7Li", "quadrupole_coupling_size_MHz": 0.013, "highest_NQR_line_MHz": 0.007}, "U": {"Vzz_1e21_V_per_m2": null}, "Cl": {"Vzz_1e21_V_per_m2": 3.44, "asymmetry": 0.75, "Vzz_axis": "towards a neighbouring U", "isotope": "35Cl", "quadrupole_coupling_size_MHz": 6.79, "highest_NQR_line_MHz": 3.7}}}, "structure": {"cell": {"a": 6.761, "c": 14.709}, "sites": [["Rb", "2b", 0, 0, 0], ["Li", "2c", "1/3", "2/3", 0.25], ["U", "2d", "2/3", "1/3", 0.25], ["Cl", "12i", -0.0036, 0.3671, 0.6471]], "relaxed_in": "r²SCAN+U (U = 1 eV on uranium)", "starting_structure": "a calculated one from the Alexandria database"}, "ground_state": {"method": "r²SCAN+U", "program": "dft", "energy_above_hull_meV_per_atom": 4, "magnetic_order": "ferromagnetic", "kind_of_order_is_decided_in_this_method": false}, "notes_on_the_results": {"notes": ["In 10²¹ V/m², Vzz comes out as +9.01 (asymmetry 0.00) at U. That isn't given as a value, since the f shell may be partly filled, and this calculation can't be relied on for which of its orbitals are filled.", "By Löwdin's projections, Cl's p orbital along the axis of Vzz holds 1.76 electrons, and the two across it 1.86 each on average. These counts move charge from anions to cations, so they compare only between sites with like neighbours, and to about 0.03 electron. In our tests an imbalance of under 0.2 electron followed the gradient poorly.", "The remaining notes are on the crystal's structure and ground state.", "The magnetic order is undecided, since the lowest states are too close to rank with confidence.", "The electrons with a U may settle in several states, and this is the lowest that a search found in this cell."]}, "run_times": {"this_property": ["r²SCAN+U single point with electric field gradients (18 atoms, 75 k-points, spin-polarised): 19 s on 16 vCPUs (AMD EPYC).", "r²SCAN+U single point (18 atoms, 75 k-points, spin-polarised): 27 s on 16 vCPUs (Intel Xeon).", "Together these used 12 vCPU-minutes."]}}